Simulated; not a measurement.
{"formula": "Ca3Ta2O8", "space_group": "I4_1/a", "property": "refractive index and optical absorption", "method": {"name": "r²SCAN by independent particles, moved to HSE06's gap, without excitons, local fields, phonons or spin–orbit coupling", "program": "dft", "known_error": "In our tests on 54 crystals with direct gaps over 1.2 eV, it missed the refractive index measured below the gap by 3% on average, while Abbe numbers were about a quarter too high, and absorption near the edge was often only half the measured."}, "notes": ["The onsets share the error of HSE06's gap. In our tests on 35 oxides of early transition metals to which it gave over 4 eV, HSE06's gap was always wider than the measured one, mostly an edge of absorption, by 1.0 eV on average.", "The remaining notes are on the crystal's structure and ground state.", "In a wide-gap oxide of Ti, V, Nb, Ta, Mo or W, the gap in r²SCAN is typically 0 to 15% below the measured edge of absorption, by our tests."], "caution": "The crystal's structure or ground state is in some doubt; see the notes after the results.", "structure": {"origin_choice": 2, "cell": {"a": 11.668, "c": 10.036}, "sites": [["Ca", "4a", 0, 0.25, 0.125], ["Ca", "4b", 0, 0.25, 0.625], ["Ca", "16f", 0.128, 0.0488, 0.4001], ["Ta", "16f", 0.0806, 0.0565, 0.8742], ["O", "16f", 0.0397, 0.4019, 0.0099], ["O", "16f", 0.0393, 0.4375, 0.7452], ["O", "16f", 0.0546, 0.3869, 0.4437], ["O", "16f", 0.187, 0.4616, 0.2295]], "relaxed_in": "r²SCAN", "starting_structure": "a calculated one from the Materials Project"}, "values": {"refractive_index_at_long_wavelengths": 1.94, "electronic_permittivity": 3.77, "refractive_index_at_589_nm": 1.98, "refractive_index_at_589_nm_by_polarisation": {"across c": 1.98, "along c": 1.97}, "birefringence_at_long_wavelengths": 0.005, "birefringence_at_589_nm": 0.005, "abbe_number": 39, "onset_of_direct_absorption_at_1_per_μm_eV": 5.94, "onset_above_band_gap_eV": 0.08, "onset_of_direct_absorption_at_10_per_μm_eV": 6.21, "direct_absorption_at_589_nm_per_μm": 0, "efficiency_of_an_ideal_solar_cell_0.5_μm_thick_by_direct_absorption_percent": 0.0}, "ground_state": {"method": "r²SCAN", "program": "dft", "energy_above_hull_meV_per_atom": 25, "magnetic_order": "none"}, "notes_on_the_results": {"notes": ["Every transition is moved up by 1.12 eV, which makes the least direct gap 5.87 eV, as in HSE06. That is also its band gap, to within 0.02 eV.", "The transition across r²SCAN's least direct gap, at Γ, is forbidden or nearly so: its Kane energy 2|p|²/m is under 0.01 eV. The first transition at that point whose mean Kane energy is 1 eV or more lies 0.67 eV higher.", "The polarisations' onsets lie close together: their spread, from where one reaches 1 per μm to where all do, is 0.05 eV.", "Up to 13 eV, the mean ε₂, smoothed, has peaks of 6.3 at 7.3 eV and 4.8 at 10.5 eV.", "The remaining notes are on the crystal's structure and ground state.", "Learned potentials relaxed some other structures of this formula and put them higher, and DFT didn't calculate them, so one may still be lower."]}, "run_times": {"this_property": ["HSE06 single point with band energies (52 atoms, 2×2×2 k-mesh, bands at 3 k-points): 48 s on 16 vCPUs (AMD EPYC).", "r²SCAN single point with independent-particle optics, 2 runs (52 atoms, 3×3×3 k-mesh): 33 s (1 k-point for the optics, 195 empty bands) and 7.7 min (249 empty bands) on 16 vCPUs (AMD EPYC).", "Together these used 2.4 vCPU-hours."]}}